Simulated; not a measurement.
{"formula": "TlSbB2O6", "space_group": "Cc", "property": "electric field gradients and quadrupole couplings", "method": {"name": "r²SCAN", "program": "dft", "known_error": "In our tests on 74 crystals, 83 quadrupole couplings of various elements lay typically 10% from the measured ones, and within 25% four times in five, though small ones can be far off."}, "notes": ["The gradients are for atoms at rest. Vzz is the tensor's principal value of largest size. A coupling is the size of eQVzz/h, for the isotope's tabulated quadrupole moment Q (Stone, IAEA, INDC(NDS)-0833, 2021). A site's number counts its element's sites in the structure's order.", "Spin–orbit coupling is left out, which can move the gradients at and beside Tl and Sb. In our tests it moved some heavy elements' by next to nothing, and Bi's in Bi₂Se₃ by over half.", "We haven't compared a gradient at Tl with measurement, so the known error doesn't cover it.", "The remaining notes are on the crystal's structure and ground state.", "The gap in r²SCAN is typically 20 to 30% too narrow, by our tests."], "values": {"sites": {"Tl": {"Vzz_1e21_V_per_m2": -7.39, "asymmetry": 0.27}, "Sb": {"Vzz_1e21_V_per_m2": -7.55, "asymmetry": 0.78, "Vzz_axis": "towards a neighbouring O", "isotope": "121Sb", "quadrupole_coupling_size_MHz": 99.1, "highest_NQR_line_MHz": 27.2}, "B1": {"Vzz_1e21_V_per_m2": 2.55, "asymmetry": 0.25, "isotope": "11B", "quadrupole_coupling_size_MHz": 2.5, "highest_NQR_line_MHz": 1.26}, "B2": {"Vzz_1e21_V_per_m2": 2.47, "asymmetry": 0.18, "isotope": "11B", "quadrupole_coupling_size_MHz": 2.43, "highest_NQR_line_MHz": 1.22}, "O1": {"Vzz_1e21_V_per_m2": 14.0, "asymmetry": 0.42, "isotope": "17O", "quadrupole_coupling_size_MHz": 8.67, "highest_NQR_line_MHz": 2.52}, "O2": {"Vzz_1e21_V_per_m2": 10.9, "asymmetry": 0.72, "isotope": "17O", "quadrupole_coupling_size_MHz": 6.78, "highest_NQR_line_MHz": 1.88}, "O3": {"Vzz_1e21_V_per_m2": 8.45, "asymmetry": 0.53, "isotope": "17O", "quadrupole_coupling_size_MHz": 5.23, "highest_NQR_line_MHz": 1.49}, "O4": {"Vzz_1e21_V_per_m2": 10.1, "asymmetry": 0.23, "isotope": "17O", "quadrupole_coupling_size_MHz": 6.23, "highest_NQR_line_MHz": 1.85}, "O5": {"Vzz_1e21_V_per_m2": 8.31, "asymmetry": 0.26, "isotope": "17O", "quadrupole_coupling_size_MHz": 5.14, "highest_NQR_line_MHz": 1.52}, "O6": {"Vzz_1e21_V_per_m2": 8.76, "asymmetry": 0.42, "isotope": "17O", "quadrupole_coupling_size_MHz": 5.42, "highest_NQR_line_MHz": 1.58}}}, "structure": {"cell": {"a": 11.625, "b": 7.185, "c": 7.426, "beta": 124.56}, "sites": [["Tl", "4a", 0, 0.0099, 0], ["Sb", "4a", 0.0933, 0.4857, 0.8306], ["B", "4a", 0.295, 0.1349, -0.0008], ["B", "4a", 0.3257, 0.2051, 0.5864], ["O", "4a", 0.0942, 0.4172, 0.0854], ["O", "4a", 0.1976, 0.2594, 0.8565], ["O", "4a", 0.2493, 0.0501, 0.4677], ["O", "4a", 0.2697, 0.3783, 0.5309], ["O", "4a", 0.4288, 0.1841, 0.1527], ["O", "4a", 0.4614, 0.1941, 0.7643]], "relaxed_in": "r²SCAN", "starting_structure": "a guess, made by putting other elements into another crystal's structure, and relaxing or resizing it with learned potentials"}, "ground_state": {"method": "r²SCAN", "program": "dft", "energy_above_hull_meV_per_atom": 2, "magnetic_order": "none"}, "notes_on_the_results": {"notes": ["By Löwdin's projections, Sb's p orbital along the axis of Vzz holds 0.57 electrons, and the two across it 0.56 each on average. These counts move charge from anions to cations, so they compare only between sites with like neighbours, and to about 0.03 electron. In our tests an imbalance of under 0.2 electron followed the gradient poorly."]}, "run_times": {"this_property": ["r²SCAN single point with electric field gradients (20 atoms, 144 k-points): 5 s on 16 vCPUs (AMD EPYC).", "r²SCAN single point (20 atoms, 144 k-points): 18 s on 16 vCPUs (Intel Xeon).", "Together these used 6.1 vCPU-minutes."]}}